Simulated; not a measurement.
{"defect": "Al in place of Hf", "place": "3.1 Å from the electrode's outer plane at interface 1, in the amorphous HfO₂", "stack": "amorphous HfO₂ between Pt(111) electrodes", "series": ["Al in place of the oxide's cation, in a stack of amorphous HfO₂ between Pt(111) electrodes, by its depth", "Impurities in place of the oxide's cation at interface 1, in a stack of amorphous HfO₂ between Pt(111) electrodes, by the element", "Al in place of the oxide's cation at the interface, for amorphous HfO₂ between electrodes, by the electrode"], "model": "The clean cell has 213 atoms and an area of 101 Å², with sides of 10.0 and 10.0 Å. It repeats the electrode and the oxide with no vacuum, so it's a shorted capacitor with two interfaces, whose outer planes of metal are 19.1 Å apart. The electrode is 5 atomic planes of fcc Pt(111). It has r²SCAN's lattice. The oxide has its exact formula, with no further oxygen for the electrode. So thin a glass lies partly in layers along the electrodes. The learned potential PET-MAD melted the oxide and cooled it over 19 ps to its bulk's density, with springs that kept the electrode whole and the layers from mixing. r²SCAN took the lowest of 3 such stacks, tried 28 local disturbances on it (none of the last round lowered it by over 0.06 eV), and relaxed its atoms and period. It is one model, and a real interface has many structures. A barrier comes from a straight line through the oxide's inner potentials, extended towards the metal, though in a glass they can bend. ", "method": "Plane-wave PAW DFT, with waves that fade out about a cutoff of 510 eV and end at 561, a shifted 2×2×1 k-mesh and 0.2 eV of Gaussian smearing, extrapolated to none. The meta-GGA r²SCAN relaxed all the atoms. The screened hybrid HSE06, the meta-GGA LAK and the GGA PBEsol are single points on its structures. Each functional's last run had a search for lower electronic states, and a free spin unless a note says otherwise. A hybrid gives the oxide the widest gap of these, and is the least suited to the metal. The learned potential PET-MAD relaxed 12 starts at this site. r²SCAN relaxed 3 of the resulting forms. Before r²SCAN's lowest form was chosen, another learned potential relaxed 64 distortions of the best so far, which gave no new form to try. The lattice is the clean stack's. Every formation energy includes r²SCAN's step to a 4×4×1 mesh, which is −0.02 eV. The oxide's band edges are its bulk's in the same functional, lined up by the potential at its inner atoms. A glass's lie in the tails of its bands. The cell is neutral, so any charge on the defect comes from the electrodes, whose Fermi level sets it. Every value is for this cell's 9.9 × 10¹³ defects per cm², with no correction to a lone defect. Inside the oxide that density favours smaller charges, lowers a positive defect's levels and raises a negative one's. No value has vibrations or temperature.", "known_errors": "Against 10 measured barriers for electrons, in stacks with stoichiometric interfaces, HSE06 was 1.34 eV off on average (42% of their size), mostly too low. That failed our check, as it did no better between like cases than predicting no change. Against 8 measured barriers for electrons, in stacks with oxidised interfaces, HSE06 was 0.80 eV off on average (25% of their size), mostly too low. That failed our check, as it did no better between like cases than predicting no change. A defect's shift of the barrier had the measured sign in 9 of 9 cases in HSE06, as a median over sites, though 7 of those medians were under 0.1 eV. No formation energy or size of a shift was checked. Where this model's barriers differ from a real gate's, a defect inside the oxide can take another charge there, and its energy differs by about its charge times that. In r²SCAN, doubling the cell's area (at one k-point) lowered the formation energies of charged defects inside the oxide by 0.07 to 0.21 eV in HfO₂ (four cases, averaging 3.5% of their mean size) and by 0.4 to 0.5 eV in SiO₂ (three, 23%). It moved two in amorphous Al₂O₃ by −0.1 and +0.7 eV, the second of which had rebuilt the small cell's glass, and two at an interface by up to 0.06 eV. A harder search, from other random starts, agreed within 0.02 eV in 22 of 23 sampled cases, and lowered one O vacancy in a glass by 1.4 eV (23%). Both used only PET-MAD. Further starts from another learned potential lowered 5 of 50 cases by over 0.1 eV, by a median of 0.4 eV (19%) and up to 4.8, and the method says whether this case had those. No search annealed, so a lower form can still be missed, above all in a glass.", "notes": ["With a free spin HSE06 makes a false magnet of this electrode (0.46 μB on its average atom), so its values here have no spin.", "With a free spin LAK makes a false magnet of this electrode (0.43 μB on its average atom), so its values here have no spin."], "conventions": "A formation energy exchanges atoms with fcc Al and hcp Hf. A solid element has its r²SCAN structure and no spin, and a hybrid's energy for a metal is a doubtful zero. Edges and peaks count from the Fermi level, and the near atoms' places from the defect, with z rising through the oxide from interface 1 to 2. The barrier runs from the Fermi level to the oxide's conduction edge. The bands' shift fades towards a far electrode because the two are shorted. The barrier's shift follows that of the bands back to the nearer interface, and a positive one raises the electrode's effective work function. A peak is one in the density of Kohn–Sham states on the oxide's atoms near the defect, between −5 and +2.8 eV, and isn't a charge transition level. An orbital of both spins that lay wholly on those atoms would count as two states.", "the_site_in_the_clean_stack_in_r²SCAN": [{"atom": "Hf154", "bonds_angstrom": ["O 2.04", "O 2.04", "O 2.07", "O 2.08", "O 2.13", "O 2.16"], "bader_charge": 2.65}], "formation_energy_eV": {"HSE06": 2.39, "LAK": 2.09, "r²SCAN": 2.28, "PBEsol": 2.25}, "electron_barrier_of_the_clean_interface_eV": {"HSE06": 3.23, "LAK": 2.77, "r²SCAN": 2.7, "PBEsol": 2.36}, "shift_of_that_barrier_eV": {"HSE06": 0.2, "LAK": 0.17, "r²SCAN": 0.17, "PBEsol": 0.14}, "agreement_of_the_functionals": {"formation_energy": "the same sign in all, with a spread of 0.30 eV, or 13% of its mean size", "shift_of_the_barrier": "the same sign in all, with a spread of 0.06 eV, or 35% of its mean size"}, "relaxed_structure": {"r²SCAN": {"bonds_angstrom": {"Al214": {"O128": 1.84, "O86": 1.89, "O76": 1.9, "O115": 1.92, "O113": 2.0, "O77": 2.0}}, "largest_move_of_a_host_atom_angstrom": {"within 5 Å": 0.38, "beyond": 0.1}, "near_atoms_angstrom": {"Al214": [0.0, 0.0, 0.0], "O128": [0.84, 0.89, 1.37], "O86": [-1.15, -1.23, -0.85], "O76": [-0.16, 1.64, -0.94], "O115": [1.64, -0.43, -0.9], "O113": [0.39, -1.62, 1.11], "O77": [-1.72, 0.69, 0.75], "Hf200": [1.84, -0.65, 2.34], "Hf180": [-0.36, -3.15, -0.03], "Hf193": [-1.99, 2.58, -0.39], "Pt73": [-1.0, -1.22, -2.93], "Pt74": [-0.16, 1.5, -2.97], "Hf143": [1.16, 2.98, 1.14], "Hf79": [-3.46, -0.24, -0.09], "Pt62": [1.75, -0.51, -2.98], "Hf80": [-2.03, 0.65, 2.89], "O78": [-1.09, -1.03, 3.3]}}}, "other_minima_without_the_electronic_search": {"r²SCAN": [{"eV_higher": 0.32, "bonded_to": "five O"}]}, "electrons": {"HSE06": {"oxide_edges_nearest_the_defect_in_the_clean_stack_eV": {"valence": -2.31, "conduction": 3.24}, "those_edges_as_the_layer_of_defects_shifts_them_eV": {"valence": -2.19, "conduction": 3.36}, "peaks_that_it_adds_in_that_gap": "none found", "bader_electrons_gained_by_the_electrode": -0.43, "bader_charges": {"Al214": 2.59, "O128": -1.48, "O86": -1.32, "O76": -1.28, "O115": -1.25, "O113": -1.45, "O77": -1.45}, "their_changes_from_the_clean_stack": {"O128": -0.11, "O86": -0.06, "O76": -0.04, "O115": -0.04, "O113": -0.07, "O77": -0.05}, "shift_of_the_oxide's_bands_eV_by_distance_from_that_interface": {"4 Å": 0.12, "8 Å": 0.14, "10 Å": 0.1, "13 Å": 0.08, "15 Å": 0.04}}, "LAK": {"oxide_edges_nearest_the_defect_in_the_clean_stack_eV": {"valence": -1.8, "conduction": 2.78}, "those_edges_as_the_layer_of_defects_shifts_them_eV": {"valence": -1.7, "conduction": 2.88}, "peaks_that_it_adds_in_that_gap": "none found", "bader_electrons_gained_by_the_electrode": -0.44, "bader_charges": {"Al214": 2.6, "O128": -1.48, "O86": -1.33, "O76": -1.3, "O115": -1.27, "O113": -1.45, "O77": -1.45}, "their_changes_from_the_clean_stack": {"O128": -0.1, "O86": -0.06, "O76": -0.04, "O115": -0.04, "O113": -0.07, "O77": -0.05}, "shift_of_the_oxide's_bands_eV_by_distance_from_that_interface": {"4 Å": 0.11, "8 Å": 0.12, "10 Å": 0.08, "13 Å": 0.07, "15 Å": 0.04}}, "r²SCAN": {"oxide_edges_nearest_the_defect_in_the_clean_stack_eV": {"valence": -1.73, "conduction": 2.71}, "those_edges_as_the_layer_of_defects_shifts_them_eV": {"valence": -1.63, "conduction": 2.81}, "peaks_that_it_adds_in_that_gap": "none found", "bader_electrons_gained_by_the_electrode": -0.41, "bader_charges": {"Al214": 2.6, "O128": -1.46, "O86": -1.31, "O76": -1.27, "O115": -1.24, "O113": -1.43, "O77": -1.43}, "their_changes_from_the_clean_stack": {"O128": -0.11, "O86": -0.07, "O76": -0.04, "O115": -0.04, "O113": -0.07, "O77": -0.05}, "spin_on_the_near_atoms_muB": 0.0, "shift_of_the_oxide's_bands_eV_by_distance_from_that_interface": {"4 Å": 0.1, "8 Å": 0.11, "10 Å": 0.08, "13 Å": 0.07, "15 Å": 0.04}}, "PBEsol": {"oxide_edges_nearest_the_defect_in_the_clean_stack_eV": {"valence": -1.52, "conduction": 2.38}, "those_edges_as_the_layer_of_defects_shifts_them_eV": {"valence": -1.43, "conduction": 2.46}, "peaks_that_it_adds_in_that_gap": "none found", "bader_electrons_gained_by_the_electrode": -0.38, "bader_charges": {"Al214": 2.54, "O128": -1.41, "O86": -1.25, "O76": -1.22, "O115": -1.19, "O113": -1.37, "O77": -1.38}, "their_changes_from_the_clean_stack": {"O128": -0.12, "O86": -0.07, "O76": -0.05, "O115": -0.05, "O113": -0.08, "O77": -0.05}, "spin_on_the_near_atoms_muB": 0.0, "shift_of_the_oxide's_bands_eV_by_distance_from_that_interface": {"4 Å": 0.09, "8 Å": 0.1, "10 Å": 0.07, "13 Å": 0.06, "15 Å": 0.03}}}, "run_times": ["search of the defect's forms with the learned potential PET-MAD (213 atoms): 165 s on 16 vCPUs (AMD EPYC).", "relaxation with r²SCAN, 4 runs (213 atoms): 173 to 688 s each on 16 vCPUs (AMD EPYC, AMD EPYC 9755, Intel Xeon 6975P-C).", "single point with r²SCAN, 4 runs (213 atoms): 204 to 1,325 s each on 32 vCPUs (AMD EPYC, AMD EPYC 9755, Intel Xeon).", "relaxations with a learned potential, and not DFT (213 atoms): 6 s on one shared H100.", "single point with HSE06, 2 runs (213 atoms): 77 to 437 s each on one H200.", "single point with HSE06 (213 atoms): 4,754 s on 32 vCPUs (AMD EPYC 9755).", "single point with LAK (213 atoms): 2,250 s on 32 vCPUs (AMD EPYC).", "single point with LAK, 2 runs (213 atoms): 518 to 1,433 s each on 16 vCPUs (AMD EPYC, Intel Xeon Platinum 8488C).", "single point with PBEsol, 2 runs (213 atoms): 351 to 1,104 s each on 32 vCPUs (AMD EPYC, AMD EPYC 9755)."]}